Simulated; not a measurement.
{"formula": "Hf3ZrSb2P2", "space_group": "P3m1", "property": "optical response and colour of a metal", "method": {"name": "r²SCAN", "program": "dft", "known_error": "In our tests on 21 metals, its reflectance near 633 nm missed the measured one by 4 percentage points in the median, but by 19 to 28 in copper, TiN and AuAl₂, and in an earlier test by 38 in VN."}, "notes": ["The spectrum is that of independent particles, without local fields or spin–orbit coupling. The free electrons' damping isn't calculated, but taken as 0.1 eV. The transitions between bands are smeared by 0.1 eV, and their lifetimes, which would smooth peaks and dips, are left out.", "A reflectance is a flat surface's at normal incidence, and the colour is that of its mirror reflection in daylight. They and ε are means over polarisations. The film is free-standing and has that mean ε, and the sunlight is AM1.5G. The sphere is far smaller than the wavelength, and a value for a range is a mean over photon energy. The dip is the lowest clear local minimum from 390 to 750 nm, and its place is only rough.", "The lowest plasmon is taken as the first energy at which ε₁ rises through zero with an ε₂ under 2, or under 5 if that zero is sharp. The strongest peak of energy loss can lie far higher. Over 8 eV ε₁ often grazes zero, so the plasmon can be many eV wide, and another zero could have counted. Its energy hasn't been tested against measurement."], "structure": {"cell": {"a": 3.815, "c": 13.157}, "sites": [["Hf", "1a", 0, 0, 0], ["Hf", "1a", 0, 0, 0.2933], ["Hf", "1b", "1/3", "2/3", 0.4973], ["Zr", "1b", "1/3", "2/3", 0.7936], ["Sb", "1a", 0, 0, 0.6438], ["Sb", "1b", "1/3", "2/3", 0.1468], ["P", "1c", "2/3", "1/3", 0.3953], ["P", "1c", "2/3", "1/3", 0.8991]], "relaxed_in": "r²SCAN", "starting_structure": "a calculated one from the Open Quantum Materials Database"}, "values": {"unscreened_plasma_energy_of_free_electrons_eV": 2.54, "least_unscreened_plasma_energy_over_polarisations_eV": 2.23, "polarisation_of_plasmon_and_onset": "across c", "lowest_plasmon_eV": 18.7, "interband_onset_eV": null, "reflectance_percent": {"450 nm": 42, "550 nm": 43, "633 nm": 44, "650 nm": 46}, "permittivity_at_633_nm": {"ε1": 3.3, "ε2": 14}, "dip_in_reflectance": {"wavelength_nm": 440, "reflectance_percent": 42}, "interband_ε2": {"0.5 eV": 56, "0.75 eV": 42, "1 eV": 33, "1.25 eV": 28, "1.5 eV": 24, "2 eV": 13, "3 eV": 17, "5 eV": 9.0}, "colour_CIELAB": {"L*": 72, "a*": 0, "b*": 1, "C*": 1}, "sunlight_absorbed_by_an_opaque_piece_percent": 48, "daylight_through_a_10_nm_film_percent": 30, "width_of_hyperbolic_range_eV": 0.0, "absorption_of_a_small_sphere_in_water_um2_per_um3": {"400 to 700 nm": 13, "700 to 1350 nm": 5.7}, "mean_interband_ε2_from_800_to_2500_nm": 35}, "ground_state": {"method": "r²SCAN", "program": "dft", "energy_above_hull_meV_per_atom": 0, "magnetic_order": "none"}, "notes_on_the_results": {"notes": ["The free electrons' plasma energy is 2.54 eV (2.7 across c and 2.2 along c). The plasmon is given for light polarised across c, where the crystal conducts best. That polarisation's ε₁ first rises through zero at 0.78 eV, but with an ε₂ of 41 that is too damped to count as a plasmon. The lowest zero that is sharp, or has little loss, is the plasmon at 18.70 eV.", "Up to 8 eV, the mean ε₂ of the transitions between bands has a local peak of 19 at 3.2 eV. For light polarised across c, the ε₂ of the transitions between bands is already over 1 at 0.3 eV, the lowest energy that is looked at, so no onset is given. A clear window, in which it stays under 1 just above the plasmon, is looked for only where the plasmon lies under 5 eV.", "At 633 nm, depending on the polarisation, it reflects 43% across c and 47% along c, a contrast of 4 points.", "The absorption of a small sphere of it in water has no strong, clear peak between 0.5 and 5 eV, but rises to 53 μm² per μm³ by 5 eV. The sphere's plasmon needs ε₁ near −3.5 and a small ε₂.", "From 3.72 eV to 4.39 eV, ε₁ is negative for one polarisation and positive for another, and that is the widest of several such stretches. But to count as hyperbolic it has to be larger in size than ε₂ in both, and no such range is 0.05 eV wide. Within that stretch it comes nearest at 4.01 eV, where ε is −0.94 + 13i across c and 0.84 + 12i along c."]}, "run_times": {"this_property": ["r²SCAN single point with independent-particle optics (8 atoms, 450 k-points, 135 bands, k·p interpolation between the k-points): 2.1 min on 4 vCPUs (AMD EPYC)."]}}